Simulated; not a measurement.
{"formula": "MoO3", "space_group": "P4/nmm", "property": "Seebeck coefficient against doping and temperature", "of": {"carriers": "holes"}, "method": {"name": "Boltzmann equation at a constant relaxation time, on r²SCAN's bands with spin–orbit coupling", "program": "The DFT code and BoltzTraP2 26.3.1", "known_error": "In our tests on six undoped semimetals at 300 K, it had the wrong sign in four, and missed the measured coefficients by 9 to 177 μV/K. In later tests with the DFT code on ScAs and WSi₂, whose bands overlap by over 1 eV, it had the right signs, and missed their small coefficients by up to 7 μV/K. In our tests on 18 doped crystals with gaps under 1 eV in r²SCAN, it missed 76 measured coefficients by 24 μV/K in the median, and nine in ten by under 100."}, "notes": ["BoltzTraP2 interpolated the bands from 328 k-points that symmetry leaves distinct, and misses further points near the edges by about 1 meV.", "The undoped values hang on the gap, and the coefficient above all on the assumption that electrons and holes have the same relaxation time.", "Each mass is that of one parabolic band with as many holes and the same conductivity or Seebeck coefficient. Those are of the holes alone, and count the undoped crystal's own among them.", "While one sign of carrier conducts, the coefficient depends on how the relaxation time changes with energy, and not on its length. The second set of values has scattering in proportion to the density of states, which in doped crystals missed measurements by more, nearly always falling short, and sometimes had the wrong sign.", "Doping only moves the Fermi level in the static crystal's bands, which is crude at 10²¹ per cm³. Phonon drag and polarons are left out, and whether the crystal can be so doped or so heated isn't calculated."], "caution": "Some of these results are doubtful; see the notes after them.", "structure": {"origin_choice": 2, "cell": {"a": 5.25, "c": 4.126}, "sites": [["Mo", "2c", 0.25, 0.25, 0.0866], ["O", "2c", 0.25, 0.25, 0.4979], ["O", "4d", 0, 0, 0]], "relaxed_in": "r²SCAN", "starting_structure": "a calculated one from the Alexandria database"}, "values": {"net_doping_per_cm3": [1e+18, 1e+19, 1e+20, 1e+21], "seebeck_coefficient_microvolt_per_K": {"300 K": [-185, -108, 219, 73], "600 K": [-122, -116, -15, 117], "900 K": [-99, -97, -63, 124]}, "seebeck_coefficient_with_scattering_by_density_of_states_microvolt_per_K": {"300 K": [-270, -280, 67, 71], "600 K": [-181, -184, -192, 86], "900 K": [-150, -151, -163, 11]}, "seebeck_coefficient_by_axis_microvolt_per_K": {"a": {"300 K": [-185, -108, 219, 73], "600 K": [-122, -116, -15, 117], "900 K": [-99, -97, -63, 124]}, "c": {"300 K": [34, 131, 223, 78], "600 K": [132, 144, 215, 148], "900 K": [351, 358, 406, 444]}}, "conductivity_over_relaxation_time_1e18_per_ohm_m_s": {"300 K": [1.2, 0.94, 1.9, 18], "600 K": [6.7, 6.4, 5.1, 18], "900 K": [13, 13, 11, 19]}, "conductivity_over_relaxation_time_by_axis_1e18_per_ohm_m_s": {"a": {"300 K": [1.8, 1.4, 2.9, 27], "600 K": [10, 9.6, 7.6, 27], "900 K": [20, 20, 17, 28]}, "c": {"300 K": [0.0004, 0.00041, 0.0015, 0.013], "600 K": [0.0014, 0.0015, 0.0021, 0.014], "900 K": [0.0032, 0.0033, 0.0042, 0.024]}}, "undoped_seebeck_coefficient_microvolt_per_K": {"300 K": -190, "600 K": -123, "900 K": -100}, "undoped_seebeck_coefficient_with_scattering_by_density_of_states_microvolt_per_K": {"300 K": -267, "600 K": -180, "900 K": -150}, "undoped_seebeck_coefficient_by_axis_microvolt_per_K": {"a": {"300 K": -190, "600 K": -123, "900 K": -100}, "c": {"300 K": 24, "600 K": 131, "900 K": 350}}, "undoped_conductivity_over_relaxation_time_1e18_per_ohm_m_s": {"300 K": 1.2, "600 K": 6.8, "900 K": 13}, "undoped_conductivity_over_relaxation_time_by_axis_1e18_per_ohm_m_s": {"a": {"300 K": 1.9, "600 K": 10, "900 K": 20}, "c": {"300 K": 0.0004, "600 K": 0.0014, "900 K": 0.0032}}, "undoped_carriers_of_each_sign_per_cm3": {"300 K": 9.3e+18, "600 K": 5.5e+19, "900 K": 1.2e+20}, "fermi_level_below_the_valence_band_top_eV": {"300 K": [-0.08, -0.07, -0.02, 0.1], "600 K": [-0.11, -0.11, -0.07, 0.09], "900 K": [-0.14, -0.14, -0.11, 0.07]}, "conductivity_mass_in_electron_masses": {"300 K": [1.5, 1.5, 1.5, 1.6], "600 K": [1.6, 1.6, 1.6, 1.6], "900 K": [1.6, 1.6, 1.6, 1.6]}, "seebeck_mass_in_electron_masses": {"300 K": [3.4, 3.4, 3.3, 2.5], "600 K": [2.7, 2.7, 2.7, 2.3], "900 K": [2.4, 2.4, 2.4, 2.2]}, "highest_power_factor_over_relaxation_time_1e10_W_per_m_K2_s": {"300 K": 14, "600 K": 25, "900 K": 29}, "doping_at_that_power_factor_per_cm3": {"300 K": 3e+20, "600 K": 9e+20, "900 K": 1e+21}, "seebeck_coefficient_at_that_power_factor_microvolt_per_K": {"300 K": 154, "600 K": 122, "900 K": 124}, "gap_of_these_bands_eV": 0.11}, "ground_state": {"method": "r²SCAN", "program": "dft", "energy_above_hull_meV_per_atom": 29, "magnetic_order": "none"}, "notes_on_the_results": {"notes": ["The undoped crystal's own electrons and holes change the coefficient by 10 μV/K or more up to 10²⁰ per cm³ at 300 K, up to 10²⁰ at 600 K and up to 10²¹ at 900 K, and the second set's often at heavier doping and lower temperature too. Those values, of which some even have their sign reversed, hang on the gap, and on giving electrons and holes the same relaxation time. r²SCAN usually makes a gap too narrow. HSE06 gives these bands a gap of 0.82 eV.", "The bands have a gap of 0.11 eV, against a gap of 0.12 eV without spin–orbit coupling. A narrow gap or an overlap can change much with the method, and these results with it.", "Within 0.3 eV of their top, the valence bands have maxima at Z (one valley). Valleys with a barrier of under 15 meV between them count as one.", "The values without an axis are for grains of all orientations side by side. It can conduct under 5% as well along c as it does at best, so the coefficient there is of little use, and a few carriers of the other sign can set it.", "The highest power factor is sought among the dopings of 10¹⁷ to 10²¹ per cm³ that give the coefficient the carriers' own sign, and leave the Fermi level within 0.5 eV of the gap. At 900 K it is still rising at one of those limits.", "The remaining notes are on the crystal's structure and ground state.", "The crystal lies 29 meV per atom above another structure of this formula, one from the Materials Project in space group P2_1/c.", "In r²SCAN, a gap as narrow as this crystal's is often half the real one, or less."]}, "run_times": {"this_property": ["r²SCAN+SOC single point with band energies, 4 runs (8 atoms, 160 k-points): from 4 s (bands at 42 k-points) to 25 s (bands at 134 k-points) on 16 vCPUs, summing to 50 s.", "BoltzTraP2, band interpolation and Boltzmann transport (8 atoms, 5 bands, 328 irreducible k-points): 17 s on 4 vCPUs (AMD EPYC).", "BoltzTraP2, band interpolation and search for valleys (8 atoms, 5 bands, 328 irreducible k-points): 14 s on 4 vCPUs (AMD EPYC).", "Together these used 15 vCPU-minutes."]}}